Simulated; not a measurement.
{"formula": "FrZnCrF6", "space_group": "Imma", "property": "band gap", "method": {"name": "HSE06, without phonons or spin–orbit coupling, but for the values that name the coupling", "program": "dft", "known_error": "In our tests on 44 magnetic insulators of 3d metals, HSE06 missed the measured gap, mostly an edge of absorption, by 0.7 eV on average, and was usually too wide."}, "notes": ["Excitations within a partly filled d shell can absorb light far below this gap.", "That is with the moments along c, and is only an estimate, since a magnet's band edges may be other states in the two methods.", "The remaining notes are on the crystal's structure and ground state.", "Nearly all the compounds of Fr from which the hull is built are copies of like elements' compounds, so a missing competing phase is likelier than usual.", "r²SCAN+U can choose the wrong magnetic order, or give one to a crystal that really has none."], "structure": {"cell": {"a": 7.33, "b": 7.333, "c": 10.456}, "sites": [["Fr", "4e", 0, 0.25, 0.6213], ["Zn", "4c", 0.25, 0.25, 0.25], ["Cr", "4a", 0, 0, 0], ["F", "4e", 0, 0.25, 0.3207], ["F", "4e", 0, 0.25, 0.9407], ["F", "16j", 0.1857, 0.0488, 0.122]], "relaxed_in": "r²SCAN+U (U = 1 eV on Cr)", "starting_structure": "a guess, made by putting other elements into another crystal's structure, with its cell estimated from like compounds, by learned potentials and a fit to DFT's volumes"}, "values": {"band_gap_eV": 5.41, "gap_type": "direct", "valence_top_at": "Γ", "conduction_bottom_at": "Γ", "least_direct_gap_eV": 5.41, "band_gap_with_spin_orbit_eV": 5.39, "sizes_of_the_largest_moments_within_atomic_spheres_μB": {"Cr": 2.42}}, "ground_state": {"method": "r²SCAN+U", "program": "dft", "energy_above_hull_meV_per_atom": 0, "band_gap_eV": 3.61, "band_gap_with_spin_orbit_eV": 3.59, "magnetic_order": "antiferromagnetic"}, "notes_on_the_results": {"notes": ["The gap with spin–orbit coupling is HSE06's, less the 0.02 eV that the coupling takes from the gap in r²SCAN+U on this structure."]}, "run_times": {"this_property": ["HSE06 single point with band energies (18 atoms, 16 k-points, bands at 4 k-points, spin-polarised): 36 s on 32 vCPUs (Intel Xeon)."]}}